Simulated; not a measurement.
{"material": "amorphous Ti₃₀Ga₂₉Ge₂₁Si₂₀ oxide", "family": "optical oxide films and glasses", "design": {"base": "Ti", "second": "Ge", "second_percent": 21, "third": "Ga", "third_percent": 29, "fourth": "Si", "fourth_percent": 20}, "nominal_atomic_percent": {"Ga": 10.16, "Ge": 7.36, "O": 64.97, "Si": 7.01, "Ti": 10.51}, "method": "The learned potential PET-MAD-S 1.6 cooled 6 melts of about 99 atoms (starting temperature 3400 to 3700 K) at 75 to 82 K/ps, with its pressure corrected to DFT's, to 45% of their starting temperature, and then to 300 K in a few ps. r²SCAN+rVV10 then relaxed each glass's atoms and volume at 0 K. Springs kept the hot anions from pairing. So fast a quench leaves more disorder than a real glass has, and the composition may really crystallise or unmix. VASP then calculated the cells in r²SCAN+rVV10 at one k-point, without spin. A cell counts as relaxed if no force is over 0.15 eV/Å. A learned potential proposes how the ions follow a strain or a field, and directions in which it slides are pinned. That can leave one cell's modulus a fifth too high. The moduli are Voigt's averages, an upper bound. Neighbours are counted within 1.32 times the cation's usual distance to its three nearest anions, and their means are over the cations. The mean bond length averages each kind of bond's median. The formation energy is from the elements' crystals and molecules, whose runs had their own cutoff and k-meshes, with no correction. The electrons' responses are plain r²SCAN's. The spectrum is of independent electrons on a finer mesh, with the empty bands raised by HSE06's shift. Tauc's line is fitted where α is 30,000 to 200,000 per cm, and no gap is given where it ends well below the cells' lowest transitions. The index is at 633 nm, from ε∞ in a finite field, with that spectrum's dispersion.", "check_against_measurements": {"summary": "Against measurements on dense films and bulk glasses of oxides and oxynitrides, this method's mean error, and its root-mean-square error in a change, were: density 1% low and 5% (45 cases); Young's modulus 18% low and 21% (29 cases); index 1% high and 3% (34 cases); dielectric constant κ 3% low and 37% (76 cases); Tauc gap 13% low and 23% (31 cases, and 1 with no value). Over amorphous materials of all sorts, they were 1% high and 2% for 50 bond lengths, and 1% high and 13% for 53 coordination numbers. No formation energy or thermal conductivity was compared.", "properties": {"density": {"bar": "met", "least_change_taken_as_resolved": "12%"}, "Young's modulus": {"bar": "missed, with an error in a change of 21% (23% among films), against a bar of 11% and 64% for predicting no change", "least_change_taken_as_resolved": "26%"}, "refractive index": {"bar": "missed, with an error in a change of 4.1% among films, against a bar of 3.5% and 19% for predicting no change", "least_change_taken_as_resolved": "7%"}, "dielectric constant κ": {"bar": "missed, with an error in a change of 37% (45% among films), against a bar of 15% and 90% for predicting no change", "least_change_taken_as_resolved": "57%"}, "Tauc gap": {"bar": "missed, with an error in a change of 23%, against a bar of 9% and 39% for predicting no change", "least_change_taken_as_resolved": "26%"}, "mean bond length": {"bar": "missed, with an error in a change of 2.7% among films, against a bar of 2% and 22% for predicting no change", "least_change_taken_as_resolved": "4%"}, "mean coordination number": {"bar": "missed, with an error in a change of 13% (15% among films), against a bar of 10% and 69% for predicting no change", "least_change_taken_as_resolved": "17%"}}}, "density_g_per_cm3": {"mean": 3.736, "standard_error": 0.048, "cells": 6}, "youngs_modulus_gpa": {"mean": 78.275, "standard_error": 2.94, "cells": 6}, "refractive_index": {"mean": 1.852, "standard_error": 0.014, "cells": 4}, "static_dielectric_constant": {"mean": 10.069, "standard_error": 0.513, "cells": 4}, "tauc_gap_ev": {"mean": 4.606, "standard_error": 0.099, "cells": 4}, "mean_coordination": {"mean": 4.514, "standard_error": 0.046, "cells": 6}, "mean_bond_length_angstrom": {"mean": 1.817, "standard_error": 0.004, "cells": 6}, "formation_energy_ev_per_atom": {"mean": -2.506, "standard_error": 0.009, "cells": 6}, "reuss_lower_bound_on_youngs_modulus_gpa": 73.292, "neighbours": {"Ga": {"O": {"number": 4.417, "median_distance_angstrom": 1.878}}, "Ge": {"O": {"number": 4.273, "median_distance_angstrom": 1.764}}, "O": {"Ga": {"number": 0.687, "median_distance_angstrom": 1.878}, "Ge": {"number": 0.487, "median_distance_angstrom": 1.764}, "Si": {"number": 0.435, "median_distance_angstrom": 1.622}, "Ti": {"number": 0.824, "median_distance_angstrom": 1.901}}, "Si": {"O": {"number": 4.0, "median_distance_angstrom": 1.622}}, "Ti": {"O": {"number": 5.129, "median_distance_angstrom": 1.901}}}, "spectrum": {"note": "Near and below the gap it includes the defect states that so fast a quench leaves.", "photon_energy_ev": [3.6, 4.1, 4.6, 5.1, 5.6, 6.1, 6.6, 7.1, 7.6], "epsilon_2": [0.0, 0.002, 0.031, 0.443, 1.574, 2.439, 2.755, 2.875, 2.98]}, "notes_on_the_results": {"remarks": ["HSE06's highest filled and lowest empty levels at Γ, which may be a defect's, lie 4.35, 4.55, 4.12, 4.60 eV apart in the cells. It puts the six levels on each side of the gap 1.30 eV further apart, on average, than r²SCAN does.", "Tauc's line is fitted to the cells' mean r²SCAN spectrum of independent electrons, raised by that much, where α is 30,000 to 200,000 cm⁻¹. α first reaches 10,000 cm⁻¹ at 4.80 eV and 100,000 cm⁻¹ at 5.35 eV.", "The cells' own indices are 1.874, 1.852, 1.812, 1.869, and those cells' mean density is 3.750 g/cm³."]}, "run_times": ["melt and quench on the learned potential PET-MAD-S 1.6 (with VASP's single points, to correct its pressure), 6 runs (97 to 100 atoms): 3,817 to 7,895 s each on 4 vCPUs (AMD EPYC, Intel Xeon).", "r²SCAN+rVV10 relaxation in VASP, 6 runs (97 to 100 atoms): 999 to 3,384 s each on 16 vCPUs (AMD EPYC, Intel Xeon).", "r²SCAN response to a field in VASP, 4 runs (97 to 100 atoms): 1,052 to 2,341 s each on 16 vCPUs (AMD EPYC, Intel Xeon).", "r²SCAN+rVV10 force constants in VASP, 4 runs (97 to 100 atoms): 1,292 to 1,660 s each on 16 vCPUs (AMD EPYC, Intel Xeon).", "r²SCAN+rVV10 elastic constants in VASP, 6 runs (97 to 100 atoms): 1,808 to 5,322 s each on 16 vCPUs (AMD EPYC, Intel Xeon).", "HSE06 levels in VASP, 4 runs (97 to 100 atoms): 279 to 521 s each on 16 vCPUs (AMD EPYC).", "r²SCAN optical spectrum in VASP, 4 runs (97 to 100 atoms): 505 to 1,067 s each on 16 vCPUs (AMD EPYC, Intel Xeon).", "r²SCAN response to a field in VASP (again, by damped steps, as the Born charges had missed their sum rule), 2 runs (100 atoms): 3,302 to 3,334 s each on 16 vCPUs (AMD EPYC)."]}